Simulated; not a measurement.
{"material": "amorphous P₉Se₅₁Te₄₀", "nominal_atomic_percent": {"P": 9.0, "Se": 51.0, "Te": 40.0}, "how_its_cells_were_made": "A learned potential (a NEP) cooled 6 melts of about 100 atoms (starting temperature 1200 K) at 0.7 K/ps, under 0.3 GPa, and another, PET-MAD, annealed them. VASP, in r²SCAN+rVV10 without spin, then relaxed each glass's atoms and volume at 0 K. The melts were cooled under a load, which was chosen to bring six trial glasses near their measured densities. So fast a quench leaves more disorder than a real glass has, and the composition may really crystallise or unmix.", "cell": "Number 3 of 5. One cell's values scatter about the glass's.", "atoms_in_the_cell": {"P": 10, "Se": 52, "Te": 41}, "structure": {"method": "A learned potential's quench, last relaxed in r²SCAN+rVV10 by our DFT code.", "cubic_cell_side_angstrom": 14.882, "positions_angstrom": {"P": [[1.46, 0.77, 2.32], [7.19, 7.88, 12.9], [9.46, 5.14, 4.68], [7.0, 1.03, 10.81], [6.27, 8.66, 9.15], [10.73, 6.48, 10.97], [6.74, 0.36, 7.27], [9.98, 10.63, 0.18], [2.52, 14.66, 0.61], [8.37, 9.77, 2.87]], "Se": [[1.24, 10.66, 6.9], [0.86, 2.83, 1.71], [7.32, 5.93, 4.4], [8.82, 9.16, 12.04], [12.52, 2.0, 11.96], [2.66, 12.83, 10.17], [6.19, 13.02, 3.81], [8.25, 0.44, 8.98], [3.26, 12.83, 1.88], [14.64, 9.62, 12.78], [13.28, 0.26, 8.83], [8.78, 8.77, 0.82], [9.25, 11.8, 2.05], [2.36, 10.96, 0.84], [3.63, 8.48, 13.16], [12.94, 9.92, 4.73], [12.53, 12.25, 4.59], [13.07, 5.05, 2.83], [5.12, 1.84, 7.65], [12.66, 5.41, 10.8], [11.05, 7.78, 12.92], [0.42, 9.54, 4.97], [10.31, 7.25, 4.37], [11.17, 0.87, 3.74], [11.96, 9.69, 0.88], [6.65, 6.46, 11.16], [6.32, 1.58, 14.25], [9.75, 4.84, 6.95], [10.64, 3.06, 13.32], [7.9, 10.18, 8.79], [14.72, 13.89, 7.47], [2.76, 3.74, 9.5], [0.17, 7.73, 14.02], [4.42, 7.86, 5.0], [5.64, 9.54, 12.53], [0.9, 13.87, 14.2], [1.47, 7.62, 10.07], [14.7, 14.43, 3.14], [1.88, 0.27, 7.39], [3.0, 1.25, 3.78], [11.1, 2.89, 0.7], [2.08, 5.53, 3.15], [8.8, 5.12, 13.91], [8.59, 0.25, 12.3], [7.89, 3.16, 10.66], [11.28, 12.59, 6.54], [3.2, 6.88, 11.49], [6.2, 9.59, 2.31], [4.32, 9.83, 8.6], [6.62, 7.3, 7.38], [10.09, 12.62, 9.89], [8.51, 9.87, 6.48]], "Te": [[11.5, 6.21, 1.24], [0.94, 5.7, 5.48], [8.41, 12.59, 12.13], [12.81, 6.67, 4.88], [5.19, 5.45, 0.62], [11.56, 1.15, 7.16], [13.94, 12.87, 11.42], [11.81, 10.96, 10.71], [6.0, 3.75, 5.83], [5.73, 12.94, 7.5], [7.72, 5.26, 1.59], [4.22, 2.7, 0.23], [2.8, 7.94, 3.02], [2.38, 0.48, 9.91], [6.93, 2.06, 3.83], [14.03, 10.82, 8.6], [12.09, 14.48, 12.78], [8.9, 0.69, 5.17], [10.81, 8.28, 9.08], [12.99, 6.08, 13.64], [8.84, 12.29, 5.73], [14.57, 2.63, 14.25], [6.73, 4.33, 12.66], [12.1, 3.87, 6.58], [2.81, 7.9, 7.75], [10.47, 0.4, 1.35], [4.16, 12.87, 13.22], [6.38, 14.67, 1.52], [0.14, 10.55, 2.01], [13.43, 14.5, 0.71], [0.33, 4.0, 8.65], [4.99, 10.42, 4.41], [6.47, 12.41, 14.68], [4.23, 13.88, 5.31], [5.21, 12.74, 10.59], [3.38, 3.06, 12.25], [1.09, 2.96, 6.21], [4.68, 5.73, 8.25], [13.41, 8.04, 8.28], [1.23, 4.59, 13.07], [13.57, 11.3, 14.55]]}}, "density": {"method": "The volume that VASP's r²SCAN+rVV10 gave after the learned potential's quench.", "known_error": "It was about 4% under the measured density in 32 chalcogenide glasses and films.", "g_per_cm3": 4.86}, "thermal_conductivity": {"method": "Calculated by the harmonic theory of Allen and Feldman, in r²SCAN+rVV10 without spin, by our plane-wave PAW DFT code. That relaxed the cell's atoms again at its volume, to 0.003 eV/Å, and found its force constants by perturbation theory, at 300 eV and Γ. They were interpolated to 4×4×4 wavevectors, with the long-ranged forces of the Born charges. A mode's diffusivity sums its couplings to the others by the heat flux, and we gave that sum's delta function a Gaussian's standard deviation of 0.31 meV, which is four spacings of the lower half of the modes. The modes have Bose–Einstein statistics, and the structure is frozen at every temperature. Anharmonicity, the long free paths of sound waves, any electrons' heat and a film's interfaces are left out.", "known_error": "It usually reads low, and it failed its check on changes. For about 35 chalcogenide glasses and films at room temperature, it gave a median of about 0.75 of the measured value, and 0.6 to 1.15 for eight in ten. Most bulk selenides read about 0.7, as did Ge₂Sb₂Te₅, the best-measured film, while one laboratory's films and two Te-rich glasses mostly read high. It followed the changes among bulk Ge–Ga–Se glasses, but among like tellurides it did worse than assuming none. Other temperatures are unchecked, and many such glasses soften or crystallise below 600 K.", "cautions": ["Some of these results are doubtful; see the notes after them."], "at_300_k_w_per_m_k": 0.153, "along_x_y_and_z_at_300_k_w_per_m_k": [0.141, 0.157, 0.162], "by_temperature_w_per_m_k": {"100 K": 0.144, "150 K": 0.15, "200 K": 0.152, "250 K": 0.153, "300 K": 0.153, "400 K": 0.154, "500 K": 0.154, "600 K": 0.154}, "notes_on_the_results": {"cautions": ["In this cell, some interpolated modes away from Γ are imaginary, and are left out."]}}, "dielectric_response": {"method": "Perturbation theory in r²SCAN+rVV10 by our DFT code, on one shifted k-point, with the ions' part from the harmonic modes at Γ. One soft mode can dominate that part in a cell.", "known_error": "These weren't checked against measurements, and defect levels in a quenched cell's gap can inflate them. In 99 chalcogenide cells the electronic constant was a median 6% above that of a method in VASP, and the static one 9%. In this cell, the program warned that the k-points may be too few for this response.", "electronic_dielectric_constant": 13.9, "static_dielectric_constant": 34.9, "mean_born_charges_e": {"P": 1.32, "Se": -0.95, "Te": 0.88}}, "notes_on_the_results": {"remarks": ["One melt gave no relaxation. The relaxation stalled."]}, "run_times": ["r²SCAN+rVV10 relaxation, perturbation theory with a field and Allen–Feldman sums in our DFT code (103 atoms): 2,230 s on 16 vCPUs (AMD EPYC)."]}